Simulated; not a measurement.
{"property": "migration barrier, by several methods", "host": "HfZrO4", "host_structure": "ordered ferroelectric", "defect": "interstitial Co", "charge": 0, "unpaired_electrons": 1, "definition": "The highest point of the lowest path that was found on which the guest can travel without end in at least one direction, counted from the defect's lowest form (a form is a relaxed local minimum), at a fixed charge and spin. As for diffusion in equilibrium, the path needn't pass through that form, though a guest that starts there has to get out of it first. The guest may take a host atom's site while that atom stays beside it (within 3.3 Å for the lowest form, unless the path has a lower one, and about 4.7 Å on the way, or 0.3 Å more in the larger cell). It leaves out the energy to form the defect, and any trapping at others. That path is r²SCAN's, for travel along [1 0 0]. A rough first look in r²SCAN tried the charges +3, +2, +1 and 0. This one was taken as the lowest of those over part of the gap. It needn't be the stable one at a given Fermi level.", "in_every_method": "The structures are r²SCAN's, in fixed supercells on the host's r²SCAN lattice, and the other methods' values are at those. A method shares the doubts of those that it builds on. There is no zero-point, thermal or spin–orbit term, and the two functionals have no added dispersion term. The number of unpaired electrons is held.", "check_against_measurements": "The only measured barriers of interstitials in oxides were of H, Li and He in TiO₂, SnO₂ and In₂O₃. The methods agreed far better with each other than with those. The search can miss a lower form or path, which no later method would mend, and a measured barrier can include trapping or be along a harder direction.", "methods": [{"method": "r²SCAN", "program": "dft", "how": "Plane-wave PAW DFT, on the host's r²SCAN lattice, with the supercell fixed and all atoms free. Forms were relaxed from many starts and joined by climbing-image elastic bands, in r²SCAN at 420 eV, in 96 sites with one mean-value k-point. The search then went on from its low forms and hops in 240 sites with the Γ point. In all it took 141 relaxations and 92 bands in r²SCAN. r²SCAN's barrier is from single points on the deciding structures, at 520 eV with one mean-value k-point. Those runs were made earlier, and aren't among the times below.", "known_error": "It missed 5 measured barriers in oxides by 0.42 eV on average (at worst 1.16 too low).", "barrier_eV": 1.64}, {"method": "HSE06", "program": "dft", "how": "r²SCAN's value, plus the change from r²SCAN to HSE06 in self-consistent single points, in 96 sites at 520 eV with one mean-value k-point.", "known_error": "It missed 5 measured barriers in oxides by 0.44 eV on average (at worst 1.17 too low).", "barrier_eV": 1.67}, {"method": "RPA+ on r²SCAN's orbitals", "program": "dft", "how": "r²SCAN's value, plus the change from r²SCAN to exact exchange with random-phase correlation and a local short-range correction, evaluated once on r²SCAN's orbitals. That is for the whole cell of 96 sites at 500 eV, without the cores' correlation, at the one k-point (½, ½, 0).", "known_error": "It missed 5 measured barriers in oxides by 0.47 eV on average (at worst 1.16 too low). Another k-point moved its change by up to 0.24 eV in a test with a small gap, and by 0.03 or less in four others.", "barrier_eV": 1.65, "each_run_with_its_scf": ["65.7 minutes on 60 vCPUs, with 43 GiB", "63.0 minutes on 60 vCPUs, with 43 GiB"]}, {"method": "RPA+ on HSE06's orbitals", "program": "dft", "how": "HSE06's value, plus the change from HSE06 to exact exchange with random-phase correlation and a local short-range correction, evaluated once on HSE06's orbitals. That is for the whole cell of 96 sites at 500 eV, without the cores' correlation, at the one k-point (½, ½, 0).", "known_error": "It missed 5 measured barriers in oxides by 0.47 eV on average (at worst 1.16 too low). Other k-points moved its change by up to 0.05 eV in five hops in Si and Ge.", "barrier_eV": 1.58, "each_run_with_its_scf": ["47.5 minutes on 60 vCPUs, with 66 GiB", "81.6 minutes on 60 vCPUs, with 66 GiB"]}, {"method": "CCSD(T) embedded in RPA+", "program": "dft", "how": "The value in RPA+ on HSE06's orbitals, plus the change when coupled cluster with singles, doubles and perturbative triples replaces it for 65 electrons on and around 1 Co and 6 O, in the same cell and at the same k-point. It keeps about 8 to 11 virtual natural orbitals for each occupied one, with an MP2 correction for more. The rest of the crystal stays in RPA+.", "known_error": "It missed 5 measured barriers in oxides by 0.46 eV on average (at worst 1.13 too low). A larger region or more virtual orbitals moved it by up to 0.03 eV in five simple closed-shell hops.", "doubts": ["Some of these results are doubtful; see the notes after them."], "barrier_eV": 1.66, "each_run_with_its_scf_and_rpa": ["189.8 minutes on 60 vCPUs, with 68 GiB", "156.1 minutes on 60 vCPUs, with 90 GiB"], "notes_on_the_results": {"doubts": ["The program warned of embedding_open_shell_cut, as given below."]}}], "warnings_in_those_runs": {"correlation_precision": "With these settings, the correlated method runs partly below double precision.", "embedding_open_shell_cut": "Energy differences, such as spin gaps, can be wrong by several tenths of an eV."}, "structures": {"about": "r²SCAN's places in the smaller cell, in Å, of the atoms near the change, at the minimum and then at the saddle, where like atoms are paired by nearness. The saddle needn't lie beside the minimum, so the arrows needn't show a single hop, and an atom's periodic image may be nearer to the guest than the place that is shown. A star marks CCSD(T)'s region.", "unit_cell_ang": [[5.079, 0.0, 0.0], [0.0, 5.051, 0.0], [-0.016, 0.0, 5.266]], "supercell_ang": [[0.032, 0.0, -10.531], [0.016, -10.103, -5.266], [-10.141, 0.0, -5.266]], "atoms": ["Co* 0.00 0.00 0.00 → 1.42 -0.06 -0.91", "O* 1.09 1.41 -0.85 → 0.88 1.70 -1.12", "O* 1.63 -1.27 -0.12 → 1.93 -1.55 0.07", "O* -1.11 -0.76 1.36 → -0.90 -0.58 1.25", "O* 1.66 -0.60 -2.80 → 1.72 -0.66 -2.77", "O* -0.88 -1.32 -1.37 → -0.90 -1.34 -1.38", "O* -1.48 1.35 -0.63 → -1.51 1.39 -0.65", "Hf 2.38 0.46 0.83 → 2.60 0.33 1.06", "Zr -0.16 0.41 -2.38 → -0.37 0.44 -2.34", "Zr -0.20 -2.45 0.45 → -0.16 -2.29 0.43", "O 3.62 1.41 -0.61 → 3.60 1.43 -0.55", "Hf 2.34 -2.29 -1.87 → 2.40 -2.38 -1.87", "Zr -0.16 2.74 0.44 → -0.16 2.76 0.41", "Hf -2.81 0.41 0.78 → -2.73 0.43 0.77", "O 1.17 1.93 1.91 → 1.15 1.75 1.77", "Zr -0.16 0.40 2.99 → -0.19 0.41 3.04", "O -1.48 1.75 1.98 → -1.45 1.79 1.98", "O 1.67 -0.59 2.53 → 1.64 -0.65 2.58", "O 4.14 -1.29 -1.35 → 4.23 -1.33 -1.36", "Hf 2.38 2.77 -1.87 → 2.39 2.81 -1.91", "O 1.12 1.79 -3.49 → 1.08 1.70 -3.59"]}, "run_times": ["r²SCAN single point, in the DFT code, 2 runs (97 atoms): 26 to 38 s each on 16 vCPUs (AMD EPYC).", "HSE06 single point, in the DFT code, 2 runs (97 atoms): 205 to 402 s each on 16 vCPUs (AMD EPYC).", "RPA+ single point on r²SCAN's orbitals, in the DFT code, 2 runs (97 atoms): 3,784 to 3,942 s each on 60 vCPUs (Intel Xeon).", "RPA+ single point on HSE06's orbitals, in the DFT code, 2 runs (97 atoms): 2,854 to 4,898 s each on 60 vCPUs (AMD EPYC, Intel Xeon).", "CCSD(T) within RPA+ single point on HSE06's orbitals, in the DFT code, 2 runs (97 atoms): 9,368 to 11,389 s each on 60 vCPUs (AMD EPYC, Intel Xeon)."]}